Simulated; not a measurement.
{"formula": "YRhAu2", "space_group": "I-4m2", "property": "orbital make-up of the electronic states", "method": {"name": "r²SCAN, with Löwdin's projections of the states", "program": "our DFT code", "known_error": "In our tests on 61 crystals, our DFT code and VASP agreed within 0.05 eV on a centre and 1 point on a share nine times in ten, but another choice of orbitals often changes a share by 10 to 60% of itself, and typically moves a centre by 0.1 eV, or by 0.3 for an early metal's d and 0.7 for a metal's p."}, "notes": ["Our DFT code projects the states on free atoms' orbitals, made orthogonal by Löwdin's method, and our own script averages over energy, so counts and shares are approximate.", "A shell's centre is the mean energy of the middle 80% of its filled states, over all its element's atoms, and its marks are the means around their 10% and 90% points. Its count includes its share of the bonds, so a formally empty shell has one too.", "Energies are from the Fermi level, and states are counted down to −12 eV, or −17 for Y 4d. A shell may have gaps between its marks, so its centre is a mean and needn't be a level. Weight in a distant band can pull a mark far out, and the centre too.", "Densities of states are of both spins, and are converged to about 5%, except beside narrow peaks and in dips. Those at the Fermi level are averaged over about 0.1 eV, so beside a steep edge they take in its tail.", "The rest of the states lies in shells that aren't named, such as most elements' outer s, or in no orbital, as between the atoms. Most metals' empty p shells aren't projected on, so their neighbours' counts and shares take in part of that weight.", "The d shell of Y is wide enough to take in part of the neighbours' states, so its weight in the filled states and at the Fermi level can be too high.", "These states are calculated without spin–orbit coupling, which would split Au 5d."], "values": {"filled_shells": {"Y 4d": {"electrons_per_atom": 2.2, "centre_eV": -3.02, "lower_mark_eV": -6.0, "upper_mark_eV": -0.5}, "Rh 4d": {"electrons_per_atom": 8.6, "centre_eV": -1.49, "lower_mark_eV": -3.9, "upper_mark_eV": -0.6}, "Au 5d": {"electrons_per_atom": 9.6, "centre_eV": -4.72, "lower_mark_eV": -5.9, "upper_mark_eV": -3.0}}, "states_at_the_fermi_level_per_eV_per_atom": 0.36, "mean_states_per_eV_per_atom_in_ranges_from_the_fermi_level": {"−1.5 to 0 eV": 1.2, "−0.3 to 0 eV": 0.42, "0 to 0.3 eV": 0.3, "0 to 1.5 eV": 0.35}, "shares_at_the_fermi_level_percent": {"Rh 4d": 36, "Y 4d": 27, "Au 5d": 7, "the rest": 30}, "states_at_the_fermi_level_per_eV_per_atom_of_its_element": {"Y 4d": 0.39, "Rh 4d": 0.51, "Au 5d": 0.052}}, "structure": {"cell": {"a": 4.203, "c": 8.306}, "sites": [["Y", "2a", 0, 0, 0], ["Rh", "2c", 0, 0.5, 0.25], ["Au", "2b", 0, 0, 0.5], ["Au", "2d", 0, 0.5, 0.75]], "relaxed_in": "r²SCAN", "starting_structure": "a calculated one from the Alexandria database"}, "ground_state": {"method": "r²SCAN", "program": "our DFT code", "energy_above_hull_meV_per_atom": 45, "magnetic_order": "none"}, "notes_on_the_results": {"notes": ["Within 1.5 eV of the Fermi level the density of states, per eV and atom and averaged over about 0.1 eV, is highest (2.33) at −1.00 eV. It stays above half of that from −1.88 to −0.83 eV, which reaches beyond those 1.5 eV. Within 1.5 eV of the Fermi level it is lowest (0.29) at +0.25 eV."]}, "run_times": {"this_property": ["Our DFT code, r²SCAN single point with density of states (4 atoms, 10×10×10 k-mesh, 18×18×18 k-mesh for the density of states): 70 s on 4 vCPUs (Intel Xeon)."]}}